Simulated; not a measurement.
{"formula": "RbPuRuO6", "space_group": "Imma", "property": "relaxed structure and formation energy", "method": {"name": "r²SCAN+U (U = 1 eV on Pu)", "program": "dft", "known_error": "On 18 oxides and halides of Np and Pu in our tests, each left out of the fit of its elements' energies, it missed measured formation enthalpies by 0.04 eV per atom on average, but, partly against estimated enthalpies, it put some halides 0.05 to 0.27 too low."}, "notes": ["A learned potential took the relaxation's first steps, and DFT finished it. No distortion of lower symmetry was looked for, except any that an order of spins or orbitals brings, so the crystal may be unstable against one.", "The values with spin–orbit coupling rest on a further run, with no atom moved and the spins started along c. All the others leave it out.", "The hull is built from a list of measured and predicted phases of these elements, in the same method. Most of those were relaxed by a learned potential and then loosely by DFT, which in a few left the potential's cell as it was.", "The energies of the metals with a U, and of O₂, F₂ and Cl₂, each have a shift that is fitted to measured formation enthalpies.", "The density takes Pu's mass number as 244.", "A label such as O1 counts that element's sites, in the structure's order.", "The formation energy is relative to bcc Rb, Pu's fitted energy, hcp Ru and O₂'s fitted energy.", "Our list of phases has no other structure of this formula, so none was compared.", "The moments on plutonium are the spins alone, without the orbital moment, which opposes the spin and is usually as large or larger. The real moments on plutonium, and their order, may be quite different, or they may vanish.", "Plutonium has no stable isotope, so this crystal is radioactive.", "The formation energy isn't corrected for spin–orbit coupling.", "The magnetic orders were compared without spin–orbit coupling, which is strong on Ru, and can change which is lowest.", "r²SCAN+U can choose the wrong magnetic order, or give one to a crystal that really has none."], "caution": "Some of these results are doubtful; see the notes after them.", "values": {"formation_energy_eV_per_atom": -1.954, "energy_above_hull_meV_per_atom": 130, "band_gap_eV": 0.38, "gap_is_direct": false, "least_direct_gap_eV": 0.58, "density_g_per_cm3": 6.04, "volume_Å3_per_atom": 16.09, "magnetic_order": "ferrimagnetic", "kind_of_order_is_decided_in_this_method": true, "net_moment_μB_per_formula_unit": 2.0, "band_gap_with_spin_orbit_eV": 0.29, "dimensions_of_bonding": 3, "is_polar": false, "nearest_neighbours_Å": {"Ru–O": 1.87, "Pu–O": 2.04, "Rb–O": 3.24}, "neighbours": {"Rb": "12 O at 3.24 to 3.61 Å [6 more O at 3.97 to 4.00 Å]", "Pu": "6 O (4 at 2.04 and 2 at 2.10 Å) [PuO₆ octahedron, angles 87 to 93°]", "Ru": "6 O (2 at 1.87 and 4 at 1.94 Å) [RuO₆ octahedron]", "O1": "2 Ru at 1.87 Å (149° apart) and 1 Rb at 3.27 Å", "O2": "2 Pu at 2.10 Å (132° apart) and 3 Rb (1 at 3.24 and 2 at 3.61 Å)", "O3": "1 Ru at 1.94 Å, 1 Pu at 2.04 Å and 2 Rb at 3.24 and 3.51 Å"}, "shortest_distances_of_other_pairs_Å": {"Ru–Ru": 3.6, "Pu–Ru": 3.71, "Pu–Pu": 3.84}, "lowest_mixture_of_other_formulas": [{"formula": "RbRuO4", "space_group": "I4_1/a", "share_of_atoms": 0.667, "formation_energy_eV_per_atom": -1.32, "structure_is_by_analogy": true}, {"formula": "PuO2", "space_group": "Fm-3m", "share_of_atoms": 0.333, "formation_energy_eV_per_atom": -3.613, "structure_is_from": "the Materials Project"}], "energy_above_that_mixture_meV_per_atom": 130}, "structure": {"cell": {"a": 7.2, "b": 7.688, "c": 10.464}, "sites": [["Rb", "4e", 0, 0.25, 0.6091], ["Pu", "4a", 0, 0, 0], ["Ru", "4c", 0.25, 0.25, 0.25], ["O", "4e", 0, 0.25, 0.2969], ["O", "4e", 0, 0.25, 0.9186], ["O", "16j", 0.2065, 0.0691, 0.1239]], "relaxed_in": "r²SCAN+U (U = 1 eV on Pu)", "before_relaxation": {"source": "a calculated one from the Alexandria database", "space_group": "Imma", "cell": {"a": 7.217, "b": 7.799, "c": 10.583}, "sites": [["Rb", "4e", 0, 0.25, 0.6157], ["Pu", "4a", 0, 0, 0], ["Ru", "4c", 0.25, 0.25, 0.25], ["O", "4e", 0, 0.25, 0.2915], ["O", "4e", 0, 0.25, 0.9231], ["O", "16j", 0.2022, 0.068, 0.1212]]}}, "notes_on_the_results": {"notes": ["Through its 6 O, Pu shares corners with 2 Pu (Pu–O–Pu 132°) and 4 Ru. Through its 6 O, Ru shares corners with 4 Pu and 2 Ru (Ru–O–Ru 149°). That count leaves out Rb.", "In its magnetic order, a distortion shifts atoms by up to 0.01 Å, which is averaged out in the structure that is given.", "Occupations of the f shells' natural orbitals, out of 1 for each spin, with U = 1 eV on Pu: Pu, majority 0.99, 0.97, 0.54, 0.43, 0.33, 0.26, 0.18 and minority 0.28, 0.25, 0.22, 0.16, 0.12, 0.08, 0.00. These 5f orbitals are found without spin–orbit coupling, which would mix them, so the real states are combinations of them.", "The electrons with a U may settle in several states, and this is the lowest that a search found in this cell.", "Both edges of the gap belong to the majority spin. The least direct gap within one spin lies at the zone-boundary point k = (0.5, 0, 0.5). Here k is in the reciprocal axes of the conventional cell.", "Spin–orbit coupling changes the gap by at most a third, and on average narrows the direct gaps by under a third of the least one, so the bands are taken not to be inverted by it.", "The crystal has moments on Ru, which has no U, and in our tests on such compounds the gap in r²SCAN+U was typically a third of HSE06's."]}, "run_times": {"relaxation_and_ground_state": ["The learned potential PET-OMat, first guess at the structure, which DFT may not use (18 atoms): 10 s on 4 vCPUs (Intel Xeon).", "r²SCAN+U single point, 7 runs (18 atoms): from 35 s (24 k-points, spin-polarised, light settings) to 2.5 min (36 k-points, spin-polarised) on 4 vCPUs (Intel Xeon), summing to 11 min.", "r²SCAN+U single point, 19 runs (spin-polarised): from 24 s (18 atoms, 4×4×4 k-mesh, light settings) to 2.0 min (36 atoms, 32 k-points, light settings) on 16 vCPUs (Intel Xeon), summing to 19 min.", "r²SCAN+U search for the lowest filling of the orbitals, 3 runs (18 atoms, 2×2×2 k-mesh, spin-polarised, light settings): 40 s to 2.6 min each on 4 vCPUs (Intel Xeon), summing to 4.9 min.", "r²SCAN+U relaxation, 5 runs (spin-polarised): from 2.1 min (18 atoms, 4×4×4 k-mesh, 6 steps) to 15 min (36 atoms, 32 k-points, 9 steps) on 16 vCPUs (Intel Xeon), summing to 35 min.", "r²SCAN+U single point with band energies, 4 runs (18 atoms, spin-polarised): from 57 s (48 k-points, bands at 20 k-points) to 96 s (5×5×5 k-mesh, bands at 15 k-points) on 16 vCPUs (Intel Xeon), summing to 5.4 min.", "r²SCAN+U+SOC single point with band energies, 2 runs (18 atoms, 48 k-points): 4.0 min (bands at 20 k-points) and 24 min (with a search for the band edges over many further k-points) on 16 vCPUs (Intel Xeon).", "Together these used 24 vCPU-hours."]}}